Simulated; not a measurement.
{"formula": "CaRhBi2", "space_group": "P4/nmm", "property": "Bader charges", "method": {"name": "r²SCAN+rVV10, with Bader's analysis of the density", "program": "our DFT code", "known_error": "In our tests on over 100 crystals, our DFT code's and VASP's mean charges of an element differed by 0.01 e in the median, and by about 0.3 e at most, in perchlorates, where our DFT code's match a calculation with all the electrons."}, "notes": ["Sites are numbered by element in the order of the structure's list, and are given only where an element's atoms differ by 0.05 e or more.", "A Bader charge is not an oxidation state: in a salt it's usually smaller, and in an alloy it also counts how the atoms share the space.", "Our own script averages the atoms' charges, and gives any maximum of the density on a bond between two like atoms of a non-metal or metalloid to those atoms.", "Electrons between the atoms, as in an electride, count as an atom's unless the density has a maximum there.", "The values leave out spin–orbit coupling.", "The remaining notes are on the crystal's structure and ground state.", "The magnetic orders were compared without spin–orbit coupling, which is strong on Rh, and can change which is lowest."], "caution": "The crystal's structure or ground state is in some doubt; see the notes after the results.", "values": {"mean_charges_e": {"Ca": 1.39, "Rh": -0.71, "Bi": -0.34}, "charges_of_unlike_sites_e": {"Bi1": -0.56, "Bi2": -0.12}, "mean_basin_volumes_Å3": {"Ca": 14.3, "Rh": 21.6, "Bi": 32.7}}, "structure": {"origin_choice": 2, "cell": {"a": 4.532, "c": 9.864}, "sites": [["Ca", "2c", 0.25, 0.25, 0.2374], ["Rh", "2a", 0.75, 0.25, 0], ["Bi", "2b", 0.75, 0.25, 0.5], ["Bi", "2c", 0.25, 0.25, 0.8484]], "relaxed_in": "r²SCAN+rVV10", "starting_structure": "a calculated one from the Alexandria database"}, "ground_state": {"method": "r²SCAN+rVV10", "program": "our DFT code", "energy_above_hull_meV_per_atom": 32, "magnetic_order": "ferromagnetic", "kind_of_order_is_decided_in_this_method": false}, "notes_on_the_results": {"notes": ["The remaining notes are on the crystal's structure and ground state.", "The magnetic order is undecided, since the lowest states are too close to rank with confidence. DFT often gives a metal weak moments that the real one lacks, so this one's may not be real."]}, "run_times": {"this_property": ["Our DFT code, r²SCAN+rVV10 single point with Bader charges (8 atoms, 512 k-points, spin-polarised): 29 s on 16 vCPUs (AMD EPYC)."]}}